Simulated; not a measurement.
{"formula": "CaY5Ag6", "space_group": "Cmmm", "property": "electric field gradients and quadrupole couplings", "method": {"name": "r²SCAN", "program": "dft", "known_error": "In our tests on 74 crystals, 83 quadrupole couplings of various elements lay typically 10% from the measured ones, and within 25% four times in five, though small ones can be far off."}, "notes": ["The gradients are for atoms at rest. Vzz is the tensor's principal value of largest size. A coupling is the size of eQVzz/h, for the isotope's tabulated quadrupole moment Q (Stone, IAEA, INDC(NDS)-0833, 2021). A site's number counts its element's sites in the structure's order."], "caution": "Some of these results are doubtful; see the notes after them.", "values": {"sites": {"Ca": {"Vzz_1e21_V_per_m2": -0.2, "asymmetry": 0.81, "Vzz_axis": "along c", "isotope": "43Ca", "quadrupole_coupling_size_MHz": 0.202, "highest_NQR_line_MHz": 0.04}, "Y1": {"Vzz_1e21_V_per_m2": 1.06, "asymmetry": 0.27}, "Y2": {"Vzz_1e21_V_per_m2": -0.92, "asymmetry": 0.14}, "Y3": {"Vzz_1e21_V_per_m2": -0.33, "asymmetry": 0.05}, "Ag1": {"Vzz_1e21_V_per_m2": 1.37, "asymmetry": 0.47}, "Ag2": {"Vzz_1e21_V_per_m2": 1.91, "asymmetry": 0.4}}}, "structure": {"cell": {"a": 5.127, "b": 15.38, "c": 7.286}, "sites": [["Ca", "2a", 0, 0, 0], ["Y", "2d", 0, 0, 0.5], ["Y", "4i", 0, 0.3341, 0], ["Y", "4j", 0, 0.3338, 0.5], ["Ag", "4l", 0, 0.5, 0.2598], ["Ag", "8n", 0, 0.1702, 0.2531]], "relaxed_in": "r²SCAN", "starting_structure": "a calculated one from the Alexandria database"}, "ground_state": {"method": "r²SCAN", "program": "dft", "energy_above_hull_meV_per_atom": 5, "magnetic_order": "none"}, "notes_on_the_results": {"notes": ["At Ca, a coarser mesh of k-points changes the gradient by 10%.", "At Y1, Y2, Y3, Ag1 and Ag2, a coarser mesh of k-points may change the gradient by up to a quarter, or by 0.04 × 10²¹ V/m² where it is small.", "Where the asymmetry is near 1, Vzz's sign and axis say little."]}, "run_times": {"this_property": ["r²SCAN single point with electric field gradients, 2 runs (12 atoms): 10 s (320 k-points) and 18 s (648 k-points) on 16 vCPUs (AMD EPYC)."]}}